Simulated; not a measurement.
{"property": "how strain changes a point defect's energies", "host": "C11b MoSi2", "formula": "MoSi2", "defect": "S on a site of Mo", "symbol": "S_Mo", "method": "Plane-wave PAW DFT, in a supercell of 108 sites with 6×6×4 k-points, Methfessel–Paxton smearing of 0.2 eV and the defect's own symmetry, at 0 K and without vibrations, dispersion or spin–orbit coupling. It started on that site and was rattled and relaxed, and no other site was searched. PBEsol relaxed the atoms to 0.005 eV/Å without strain, and to 0.01 at each strain of the series. r²SCAN and RPBE each moved the atoms again, without strain. Each method has its own lattice and elastic constants, and its cutoff's middle is 390 eV in PBEsol, 450 eV in r²SCAN and 390 eV in RPBE. Each relaxed cell was searched for lower electronic states of that symmetry. A strained one starts from the unstrained structure and magnetic order, so another form may come lower under strain. Dipoles come from the stress less the perfect supercell's, averaged over the defect's own symmetry.", "known_error": "On about 4×4×4 k-points the main method (PBEsol, or RPBE in Fe, Co and Ni) missed 63 measured volumes of solutes and vacancies in elemental metals by just over 25% of their mean size on average, with every clear sign right, which narrowly fails a mark that was set beforehand. It was worst in iron and for both vacancies that were checked, whose contractions came out about twice the measured ones. No compound was checked. The series' departures from straight lines depend on the k-mesh, and are unsure.", "definitions": "Strain and stress are positive in tension. The conventional cell's a lies along x and its b in the plane of x and y, and tensors are listed as xx, yy, zz, yz, xz and xy. The elastic dipole is minus the formation energy's slope in the strain, with the atoms' chemical potentials fixed. The relaxation volume is that energy's slope in the pressure, where 1 Å³ is 6.24 meV/GPa. It's the crystal's change of volume at a fixed number of sites. An atom's listed neighbours are only its nearest, and may leave out bonds that are over about a tenth longer. Under biaxial strain the crystal is a film on the named plane with a free face, and under uniaxial stress a bar along the named direction with free sides, both by linear elasticity.", "notes": ["In this host the slopes under biaxial strain or uniaxial stress may depend on the k-mesh. In three of eight repeats on a finer k-mesh in non-cubic metals, a single defect's slope under biaxial strain or uniaxial stress moved by 12 to 17%, while its volume held."], "host_crystal": {"space_group": "I4/mmm", "a_b_c_Å": {"PBEsol": [3.19, 3.19, 7.82], "r²SCAN": [3.202, 3.202, 7.818], "RPBE": [3.231, 3.231, 7.904]}, "volume_per_atom_Å3": {"PBEsol": 13.27, "r²SCAN": 13.36, "RPBE": 13.75}, "bulk_modulus_GPa": {"PBEsol": 219, "r²SCAN": 218, "RPBE": 198}, "elastic_constants_in_PBEsol_GPa": {"C11": 416, "C12": 121, "C13": 95, "C33": 523, "C44": 206, "C66": 201}}, "structure_in_PBEsol": {"point_group_within_0.04_Å": "4mm", "in_words": "One S has 1 Si at 2.10 Å and 4 Si at 2.38 Å, and lies 0.81 Å from a site of Mo, which in the perfect crystal has 10 neighbours at a mean 2.60 Å.", "nearest_atoms_Å": ["S 0.00 0.00 0.00", "Si 0.00 0.00 2.10", "Si 1.65 -1.65 0.47", "Si -1.65 1.65 0.47", "Si -1.65 -1.65 0.47", "Si 1.65 1.65 0.47"]}, "Bader_charges_and_volumes_in_PBEsol": "S -1.48 e and 16.9 Å³; the perfect host's Mo +0.04 e and 14.7 Å³; the perfect host's Si -0.02 e and 12.6 Å³", "elastic_dipole_eV": {"PBEsol": [7.6, 7.6, 11.8, 0.0, 0.0, 0.0], "r²SCAN": [8.5, 8.5, 13.7, 0.0, 0.0, 0.0], "RPBE": [7.8, 7.8, 12.1, 0.0, 0.0, 0.0]}, "relaxation_volume_Å3": {"PBEsol": 6.5, "r²SCAN": 7.3, "RPBE": 7.3}, "slopes_of_the_formation_energy": {"meV_per_%_of_biaxial_strain": {"(0 0 1)": {"PBEsol": -110, "r²SCAN": -122, "RPBE": -114}}, "meV_per_%_of_strain_under_uniaxial_stress": {"[1 0 0]": {"PBEsol": -41, "r²SCAN": -47, "RPBE": -43}}}, "agreement_of_the_methods": "Each of the defect's volumes and slopes has 3 methods. Of the 3 that aren't close to zero, they agree on every sign, and their range is a median 12% of the largest size.", "series_in_PBEsol": {"hydrostatic_pressure": {"volume_change_%": [-1.5, 0.0, 1.5], "pressure_GPa": [3.39, 0.0, -3.16], "defect": {"change_in_formation_energy_meV": [130, 0, -135], "mean_distance_from_S_to_its_1_nearest_Si_Å": [2.093, 2.099, 2.105]}}, "biaxial_strain_on_(0 0 1)": {"strain_%": [-2.0, -1.0, 0.0, 1.0, 2.0], "stress_GPa": [-10.84, -5.22, 0.0, 4.82, 9.27], "volume_change_per_unit_strain": 1.64, "defect": {"change_in_formation_energy_meV": [191, 103, 0, -118, -253], "mean_distance_from_S_to_its_1_nearest_Si_Å": [2.104, 2.101, 2.099, 2.097, 2.095]}}, "uniaxial_stress_along_[1 0 0]": {"strain_%": [-1.0, 0.0, 1.0], "stress_GPa": [-3.78, 0.0, 3.65], "volume_change_per_unit_strain": 0.61, "defect": {"change_in_formation_energy_meV": [32, 0, -50], "mean_distance_from_S_to_its_1_nearest_Si_Å": [2.1, 2.099, 2.099]}}}, "run_times": ["PBEsol relaxation, in the DFT code (108 atoms): 24 s on 32 vCPUs (AMD EPYC).", "PBEsol relaxation and search for lower states of the perfect supercell, in the DFT code (108 atoms): 67 s on 32 vCPUs (AMD EPYC).", "PBEsol relaxation and search for lower states, in the DFT code (108 atoms): 307 s on 32 vCPUs (AMD EPYC 9755).", "PBEsol relaxations and searches for lower states under strain of the perfect supercell, in the DFT code, 3 runs (108 atoms): 133 to 243 s each on 32 vCPUs (AMD EPYC).", "PBEsol relaxations and searches for lower states under strain, in the DFT code, 3 runs (108 atoms): 508 to 1,012 s each on 32 vCPUs (AMD EPYC 9755, Intel Xeon).", "r²SCAN relaxation and search for lower states of the perfect supercell, in the DFT code (108 atoms): 162 s on 32 vCPUs (AMD EPYC).", "r²SCAN relaxation and search for lower states, in the DFT code (108 atoms): 330 s on 32 vCPUs (AMD EPYC).", "RPBE relaxation and search for lower states of the perfect supercell, in the DFT code (108 atoms): 75 s on 32 vCPUs (AMD EPYC).", "RPBE relaxation and search for lower states, in the DFT code (108 atoms): 292 s on 32 vCPUs (Intel Xeon)."]}